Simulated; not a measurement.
{"formula": "TaCoGa", "space_group": "P-6m2", "property": "orbital make-up of the electronic states", "method": {"name": "r²SCAN, with Löwdin's projections of the states", "program": "our DFT code", "known_error": "In our tests on 61 crystals, our DFT code and VASP agreed within 0.05 eV on a centre and 1 point on a share nine times in ten, but another choice of orbitals often changes a share by 10 to 60% of itself, and typically moves a centre by 0.1 eV, or by 0.3 for an early metal's d and 0.7 for a metal's p."}, "notes": ["Our DFT code projects the states on free atoms' orbitals, made orthogonal by Löwdin's method, and our own script averages over energy, so counts and shares are approximate.", "A shell's centre is the mean energy of the middle 80% of its filled states, over all its element's atoms, and its marks are the means around their 10% and 90% points. Its count includes its share of the bonds, so a formally empty shell has one too.", "Energies are from the Fermi level, and states are counted down to −12 eV, or −17 for Ta 5d, Ga 4s and Ga 4p. A shell may have gaps between its marks, so its centre is a mean and needn't be a level. Weight in a distant band can pull a mark far out, and the centre too.", "Densities of states are of both spins, and are converged to about 5%, except beside narrow peaks and in dips. Those at the Fermi level are averaged over about 0.1 eV, so beside a steep edge they take in its tail.", "The rest of the states lies in shells that aren't named, such as most elements' outer s, or in no orbital, as between the atoms. Most metals' empty p shells aren't projected on, so their neighbours' counts and shares take in part of that weight.", "These states are calculated without spin–orbit coupling, which would split Ta 5d.", "The remaining notes are on the crystal's structure and ground state.", "r²SCAN puts the magnetic metals Cr, Fe and Co too low in energy beside many of their compounds, so one that has been made can seem unstable, most of all where that element is among its competing phases.", "r²SCAN can give a metal moments that are too large, or that the real one lacks, and can choose the wrong order."], "caution": "The crystal's structure or ground state is in some doubt; see the notes after the results.", "structure": {"cell": {"a": 4.15, "c": 2.819}, "sites": [["Ta", "1a", 0, 0, 0], ["Co", "1d", "1/3", "2/3", 0.5], ["Ga", "1f", "2/3", "1/3", 0.5]], "relaxed_in": "r²SCAN", "starting_structure": "a calculated one from the Alexandria database"}, "values": {"filled_shells": {"Ta 5d": {"electrons_per_atom": 4.1, "centre_eV": -2.55, "lower_mark_eV": -5.9, "upper_mark_eV": -0.5}, "Co 3d": {"electrons_per_atom": 7.8, "centre_eV": -1.92, "lower_mark_eV": -3.5, "upper_mark_eV": -0.7}, "Ga 4s": {"electrons_per_atom": 1.1, "centre_eV": -7.4, "lower_mark_eV": -9.7, "upper_mark_eV": -2.6}, "Ga 4p": {"electrons_per_atom": 2.5, "centre_eV": -3.57, "lower_mark_eV": -7.2, "upper_mark_eV": -0.9}}, "states_at_the_fermi_level_per_eV_per_atom": 0.54, "mean_states_per_eV_per_atom_in_ranges_from_the_fermi_level": {"−1.5 to 0 eV": 1.08, "−0.3 to 0 eV": 0.56, "0 to 0.3 eV": 0.54, "0 to 1.5 eV": 0.57}, "shares_at_the_fermi_level_percent": {"Ta 5d": 42, "Co 3d": 40, "Ga 4p": 12, "Ga 4s": 1, "the rest": 4}, "states_at_the_fermi_level_per_eV_per_atom_of_its_element": {"Ta 5d": 0.69, "Co 3d": 0.66, "Ga 4s": 0.017, "Ga 4p": 0.19}}, "ground_state": {"method": "r²SCAN", "program": "our DFT code", "energy_above_hull_meV_per_atom": 154, "magnetic_order": "antiferromagnetic"}, "notes_on_the_results": {"notes": ["Within 1.5 eV of the Fermi level the density of states, per eV and atom and averaged over about 0.1 eV, is highest (1.72) at −1.45 eV. It stays above half of that from −2.88 to −0.63 eV, which reaches beyond those 1.5 eV. Within 1.5 eV of the Fermi level it is lowest (0.37) at +0.55 eV.", "The remaining notes are on the crystal's structure and ground state.", "Another structure of this formula, one from Alexandria in space group P-62m, lies 100 meV per atom below the crystal."]}, "run_times": {"this_property": ["Our DFT code, r²SCAN single point with density of states (6 atoms, 11×11×11 k-mesh, 20×20×20 k-mesh for the density of states, spin-polarised): 41 s on 16 vCPUs (AMD EPYC)."]}}